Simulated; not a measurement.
{"formula": "MgZnTe2", "space_group": "Cm", "property": "lattice thermal conductivity", "of": {"temperature_K": 300}, "method": {"name": "the phonons' Boltzmann equation with three-phonon, four-phonon and isotope scattering, and wave-like tunnelling between branches, on forces from r²SCAN+rVV10", "program": "The DFT code, phono3py 4.13 and FourPhonon 1.3, with our own scripts for the force constants", "known_error": "In our test of r²SCAN near 300 K on 44 crystals that are bonded in three dimensions, it lay typically 13% above single crystals' measured values and 50% above polycrystals', and one in ten was off by a factor of 2."}, "notes": ["Mg and Zn are ordered here on sites with like surroundings, over which a real sample may mix them at random. The conductivity is the ordered model's. Scattering by disorder is left out, so the disordered alloy's may be several times lower, above all where it mixes unlike masses.", "The conductivity is a mean over directions, for the perfect lattice as it is at 0 K, whether or not that survives to this temperature.", "The force constants were fitted to the forces in 178 randomly displaced supercells, with Born charges found by perturbation theory with r²SCAN.", "The strongest bonds set the cubic forces' share, which says little of a loosely held atom.", "The carriers' medians are weighted by the heat that each mode carries, and that of the free path needn't be the product of the other two. These medians follow whichever modes still carry the heat, so more scattering can raise them.", "Branches are counted from the lowest at each wavevector.", "The phonons' mesh has 1,350 wavevectors, and a listed mode's share of the heat is that of all its equivalent wavevectors together. The modes nearest Γ also stand for the longer waves that the mesh misses, so their shares, and those of the lowest frequencies, depend on the mesh. The four-phonon rates are sampled at random, so the lifetime and share of a mode that is scattered mostly that way can be far off.", "Tunnelling between branches is in the conductivity, and is left out of the shares of the heat and of the medians.", "The grains' walls are taken to scatter every phonon. The values by axis within one grain include tunnelling.", "An element's sites are numbered in the order in which the structure lists them.", "Wavevectors q are in the reciprocal axes of the conventional cell.", "The values leave out spin–orbit coupling.", "The remaining notes are on the crystal's structure and ground state.", "The gap in r²SCAN+rVV10 is typically 20 to 30% too narrow, by our tests.", "With spin–orbit coupling a gap in r²SCAN+rVV10 is usually too narrow, so it needn't be nearer the real one than the gap without."], "caution": "The crystal's structure or ground state is in some doubt; see the notes after the results.", "values": {"conductivity_W_per_m_K": 8.4, "conductivity_by_axis_W_per_m_K": {"a": 8.4, "b": 9.2, "c": 8.0}, "principal_conductivities_W_per_m_K": [7.8, 8.4, 9.2], "isotopically_pure_conductivity_W_per_m_K": 8.7, "conductivity_in_100_nm_grains_W_per_m_K": 3.9, "conductivity_by_axis_within_one_100_nm_grain_W_per_m_K": {"a": 3.8, "b": 4.6, "c": 3.6}, "frequency_below_which_heat_is_carried_in_100_nm_grains_cm-1": {"50%": 48, "90%": 87}, "percent_of_heat_by_the_lowest_three_branches_in_100_nm_grains": 51, "lattice_thermal_diffusivity_mm2_per_s": 6.6, "isochoric_heat_capacity_MJ_per_m3_K": 1.28, "heat_carriers": {"median_free_path_nm": 150, "median_speed_km_per_s": 1.8, "median_lifetime_ps": 83, "percent_of_heat_capacity_that_carries_half_the_heat": 1.3}, "frequency_below_which_heat_is_carried_cm-1": {"50%": 32, "90%": 72}, "percent_of_heat_by_frequency_cm-1": {"0 to 20": 19, "20 to 30": 28, "30 to 40": 16, "40 to 50": 11, "50 to 60": 8, "60 to 70": 7, "70 to 80": 4, "80 to 90": 2, "over 90": 4}, "percent_of_heat_by_branch": {"1": 24, "2": 28, "3": 21, "4": 4, "5": 3, "6": 4, "7 to 24": 17}, "modes_that_carry_the_most_heat": [{"branch": 3, "at": "q = (1/5, 1/15, 0)", "equivalent_wavevectors": 4, "frequency_cm-1": 25, "speed_km_per_s": 3.6, "lifetime_ps": 180, "percent_of_heat": 2.2}, {"branch": 3, "at": "q = (1/5, 1/15, −1/9)", "equivalent_wavevectors": 4, "frequency_cm-1": 27, "speed_km_per_s": 3.6, "lifetime_ps": 150, "percent_of_heat": 1.9}, {"branch": 3, "at": "q = (1/5, 0, 0)", "equivalent_wavevectors": 2, "frequency_cm-1": 20, "speed_km_per_s": 4.2, "lifetime_ps": 200, "percent_of_heat": 1.8}, {"branch": 3, "at": "q = (0, 0, 1/9)", "equivalent_wavevectors": 2, "frequency_cm-1": 21, "speed_km_per_s": 3.8, "lifetime_ps": 220, "percent_of_heat": 1.7}, {"branch": 3, "at": "q = (0, 1/15, 0)", "equivalent_wavevectors": 2, "frequency_cm-1": 19, "speed_km_per_s": 3.7, "lifetime_ps": 220, "percent_of_heat": 1.7}, {"branch": 3, "at": "q = (0, 1/15, 1/9)", "equivalent_wavevectors": 4, "frequency_cm-1": 28, "speed_km_per_s": 3.6, "lifetime_ps": 130, "percent_of_heat": 1.6}, {"branch": 3, "at": "q = (1/5, 0, −1/9)", "equivalent_wavevectors": 2, "frequency_cm-1": 20, "speed_km_per_s": 3.7, "lifetime_ps": 180, "percent_of_heat": 1.4}, {"branch": 2, "at": "q = (1/5, 0, −1/9)", "equivalent_wavevectors": 2, "frequency_cm-1": 11, "speed_km_per_s": 2.1, "lifetime_ps": 490, "percent_of_heat": 1.2}], "heat_capacity_weighted_anharmonic_linewidth_percent_of_frequency": 0.97, "cubic_forces_at_classical_thermal_displacements_percent_of_harmonic": 22, "four_phonon_percent_of_heat_carrying_phonons_scattering": 19, "tunnelling_percent_of_conductivity": 1}, "structure": {"cell": {"a": 16.352, "b": 4.411, "c": 7.682, "beta": 117.47}, "sites": [["Mg", "2a", 0, 0, 0], ["Mg", "2a", 0.2435, 0, 0.9087], ["Zn", "2a", 0.4933, 0, 0.4899], ["Zn", "2a", 0.7493, 0, 0.4176], ["Te", "2a", 0.0528, 0, 0.7055], ["Te", "2a", 0.3096, 0, 0.3157], ["Te", "2a", 0.5658, 0, 0.2431], ["Te", "2a", 0.8096, 0, 0.8002]], "relaxed_in": "r²SCAN+rVV10", "starting_structure": "a calculated one from the Alexandria database"}, "ground_state": {"method": "r²SCAN+rVV10", "program": "dft", "energy_above_hull_meV_per_atom": 23, "magnetic_order": "none"}, "notes_on_the_results": {"notes": ["The direction of the lowest principal value lies 6° from the normal to a and b.", "The conductivity would be 25% higher without four-phonon scattering, and 1% lower in the relaxation-time approximation.", "Our own correction for the longest sound waves, which phono3py's mesh samples poorly, gives 10% of the conductivity.", "By the fitted force constants, the lowest optical mode at Γ is 38 cm⁻¹, moving the atoms mostly along b, with 77% of its kinetic energy on Te (37% on Te4 and 20% on Te3), 12% on Zn and 11% on Mg; and the lowest mode of the waves that double the cell, at the zone-boundary point q = (1, 0, 0), is 31 cm⁻¹, moving the atoms mostly along c, with 74% of its kinetic energy on Te (38% on Te1 and 30% on Te3) and 19% on Zn (18% on Zn1). Under 40 cm⁻¹ the fit can be off by tens of cm⁻¹, and can hide a weak instability. A mode can be low because its atoms are heavy, so these shares needn't show which atom is held most loosely.", "A separate calculation of its harmonic spectrum, by frozen waves, found no imaginary mode at its own wavevectors.", "The remaining notes are on the crystal's structure and ground state.", "Another structure of this formula, one from Alexandria in space group I-42d, lies 7 meV per atom below the crystal."]}, "run_times": {"this_property": ["Drawing of randomly displaced supercells: 2 s on 4 vCPUs (AMD EPYC).", "r²SCAN+rVV10 single point, 142 runs: from 6 s (32 atoms, 2×2×2 k-mesh) to 25 s (40 atoms, 18 k-points) on 16 vCPUs (AMD EPYC), summing to 27 min.", "r²SCAN+rVV10 single point, 40 runs (24 atoms): from 16 s (2×2×2 k-mesh) to 22 s (8 k-points) on 4 vCPUs (AMD EPYC), summing to 13 min.", "r²SCAN DFPT permittivity and Born charges with their ground state (8 atoms, 60 k-points, 270-point k-mesh for the density and further k-points of its own for the field's response): 78 s on 16 vCPUs (AMD EPYC).", "phono3py and FourPhonon, phonon Boltzmann transport with three-phonon scattering and randomly sampled four-phonon processes, after a fit of force constants to given forces (8 atoms, 1,350 three-phonon q-points): 7.3 min on 16 vCPUs (AMD EPYC).", "Together these used 10 vCPU-hours."]}}